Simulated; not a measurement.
{"formula": "BaSr2In", "space_group": "Immm", "property": "plasma frequency and Fermi velocity", "method": {"name": "r²SCAN", "program": "The DFT code and BoltzTraP2 26.3.1", "known_error": "In our tests on 28 metals, its plasma frequencies missed the measured ones by 13% in the median and were mostly too high, most of all in the magnets Fe and FeSn, at 1.7 and 2.6 times the measured."}, "notes": ["BoltzTraP2 interpolated the bands from 454 irreducible k-points. The sums over the Fermi surface are at 300 K, without spin–orbit coupling. The plasma frequency is Drude's, unscreened. All electrons are taken to have one mean free path λ, which isn't calculated. Correlations that make electrons heavier are left out.", "These are the figures of the magnetic order that is given, and can change much with that order."], "caution": "The crystal's structure or ground state is in some doubt; see the notes after the results.", "structure": {"cell": {"a": 4.254, "b": 6.437, "c": 13.738}, "sites": [["Ba", "2a", 0, 0, 0], ["Sr", "4j", 0.5, 0, 0.305], ["In", "2c", 0.5, 0.5, 0]], "relaxed_in": "r²SCAN", "starting_structure": "a calculated one from the Alexandria database"}, "values": {"plasma_frequency_eV": 2.8, "rms_fermi_velocity_1e5_m_per_s": 3.73, "resistivity_times_mean_free_path_1e-16_ohm_m2": 26.5, "lowest_plasma_frequency_eV": 2.61, "highest_plasma_frequency_eV": 3.11, "resistivity_times_mean_free_path_along_best_axis_1e-16_ohm_m2": 22.6, "resistivity_times_mean_free_path_along_worst_axis_1e-16_ohm_m2": 32.1, "spin_polarisation_of_current_percent": -10}, "ground_state": {"method": "r²SCAN", "program": "dft", "energy_above_hull_meV_per_atom": 74, "magnetic_order": "ferromagnetic", "kind_of_order_is_decided_in_this_method": false}, "notes_on_the_results": {"notes": ["The plasma frequency is 3.11 eV along a, 2.65 along b and 2.61 along c, with a root mean square of 2.80.", "The resistivity times λ is 22.6 × 10⁻¹⁶ Ω m² along a, 26.3 along b and 32.1 along c, with a harmonic mean of 26.5.", "The mean plasma frequency is 1.88 eV for the majority spin and 2.08 eV for the minority spin, which add in squares. In these sums the two spins have 0.68 and 0.33 states per eV and atom, with root-mean-square velocities of 3.05 and 4.83 × 10⁵ m/s. With one relaxation time, the current's spin polarisation is 10%, in favour of the minority spin.", "The remaining notes are on the crystal's structure and ground state.", "The magnetic order is undecided, since no order with opposed spins was tried. DFT often gives a metal weak moments that the real one lacks, so this one's may not be real."]}, "run_times": {"this_property": ["r²SCAN single point with band energies, 5 runs (4 atoms, 1,280 k-points, spin-polarised): from 19 s (bands at 77 k-points) to 43 s (bands at 188 k-points) on 16 vCPUs, summing to 2.7 min.", "BoltzTraP2, band interpolation and Boltzmann transport, 3 runs (4 atoms, 8 bands): from 5 s (77 irreducible k-points) to 5 s (454 irreducible k-points) on 4 vCPUs (AMD EPYC), summing to 15 s.", "Together these used 45 vCPU-minutes."]}}